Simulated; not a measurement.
{"formula": "TlHfS2Cl", "space_group": "P2_1/m", "property": "band gap", "method": {"name": "HSE06, without phonons or spin–orbit coupling, but for the values that name the coupling", "program": "dft", "known_error": "In our tests on 150 semiconductors to which it gave 1 to 4 eV, HSE06 missed the measured gap by 0.3 eV on average, and was up to about 1 eV too narrow in ionic ones."}, "notes": ["HSE06's band edges were sought on its k-mesh, at points where the ground state's bands lie at or near their edges, and where its own levels pointed to a narrower gap. So a place that symmetry doesn't fix is usually taken from those bands, and is only rough.", "The change that spin–orbit coupling makes to the gap is from HSE06 made self-consistent with it.", "In our tests on five halides of Tl or Pb, HSE06's gap with the coupling was 0.4 to 1.0 eV narrower than the measured one.", "Coordinates of k are in the reciprocal axes of the conventional cell."], "structure": {"cell": {"a": 8.332, "b": 3.678, "c": 8.804, "beta": 107.52}, "sites": [["Tl", "2e", 0.1956, 0.25, 0.2634], ["Hf", "2e", 0.683, 0.25, 0.1444], ["S", "2e", 0.127, 0.25, 0.8879], ["S", "2e", 0.5315, 0.25, 0.8425], ["Cl", "2e", 0.7894, 0.25, 0.4337]], "relaxed_in": "r²SCAN+rVV10", "starting_structure": "a calculated one from the Alexandria database"}, "values": {"band_gap_eV": 2.14, "gap_type": "indirect, but nearly direct", "valence_top_at": "zone-boundary point k = (0.5, 0, 0)", "conduction_bottom_at": "zone-boundary point k = (0.5, 0, −0.5)", "least_direct_gap_eV": 2.15, "least_direct_gap_at": "near k = (0.46, 0, −0.2)", "band_gap_with_spin_orbit_eV": 2.13, "least_direct_gap_with_spin_orbit_eV": 2.14}, "ground_state": {"method": "r²SCAN+rVV10", "program": "dft", "energy_above_hull_meV_per_atom": 7, "band_gap_eV": 1.65, "band_gap_with_spin_orbit_eV": 1.64, "magnetic_order": "none"}, "run_times": {"this_property": ["HSE06 single point with band energies, 2 runs (10 atoms): 11 s (18 k-points, bands at 4 k-points) and 17 s (48 k-points, bands at 5 k-points) on 16 vCPUs (Intel Xeon).", "HSE06+SOC single point with band energies (10 atoms, 18 k-points, bands at 4 k-points): 83 s on 16 vCPUs (Intel Xeon).", "Together these used 30 vCPU-minutes."]}}